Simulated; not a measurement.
{"formula": "K3CeNp2S6", "space_group": "C2/m", "property": "relaxed structure and formation energy", "method": {"name": "r²SCAN+rVV10", "program": "dft", "known_error": "On compounds of Pa to Cm in our tests, with or without rVV10, it missed over 50 measured formation enthalpies by 0.07 to 0.08 eV per atom and 147 volumes by 2.2% on average."}, "notes": ["A learned potential took the relaxation's first steps, and DFT finished it. No distortion of lower symmetry was looked for, except any that an order of spins or orbitals brings, so the crystal may be unstable against one.", "The values with spin–orbit coupling rest on a further run, with no atom moved and the spins started along c. All the others leave it out. With Pa to Cm we haven't tested the coupling's effect on the formation energy against measurement, and it can differ much between functionals and between programs.", "The hull is built from a list of measured and predicted phases of these elements, in the same method. Most of those were relaxed by a learned potential and then loosely by DFT, which in a few left the potential's cell as it was.", "In our tests the cohesive energies of Th to Cm missed by up to 1 eV per atom.", "A label such as K1 counts that element's sites, in the structure's order.", "The formation energy is relative to bcc K, fcc Ce, α-Np and orthorhombic S₈.", "Our list of phases has no other structure of this formula, so none was compared.", "r²SCAN leaves the 4f electron of trivalent Ce at the Fermi level, which can make an insulator a metal. A partly filled 4f shell has several states in r²SCAN, and a calculation can end in one that is up to 0.1 eV per atom above the lowest.", "A partly filled 5f shell has several states in r²SCAN, and a calculation can end in one that is up to 0.1 eV per atom above the lowest, with another gap and another ranking of the magnetic orders.", "The moments on neptunium are the spins alone, without the orbital moment, which opposes the spin and is usually as large or larger. The real moments on neptunium, and their order, may be quite different, or they may vanish.", "Neptunium has no stable isotope, so this crystal is radioactive.", "r²SCAN+rVV10 can choose the wrong magnetic order, or give one to a crystal that really has none.", "The moment on Ce is the spin alone, without the orbital moment, which opposes the spin and is usually larger."], "caution": "Some of these results are doubtful; see the notes after them.", "values": {"formation_energy_eV_per_atom": -2.014, "energy_above_hull_meV_per_atom": 0, "cohesive_energy_eV_per_atom": 4.96, "band_gap_eV": 0.54, "gap_is_direct": true, "least_direct_gap_eV": 0.54, "density_g_per_cm3": 4.68, "volume_Å3_per_atom": 27.33, "magnetic_order": "ferromagnetic", "kind_of_order_is_decided_in_this_method": false, "net_moment_μB_per_formula_unit": 9.0, "formation_energy_with_spin_orbit_eV_per_atom": -1.981, "band_gap_with_spin_orbit_eV": 0.46, "dimensions_of_bonding": 3, "is_polar": false, "nearest_neighbours_Å": {"Np–S": 2.83, "Ce–S": 2.86, "K–S": 3.19}, "neighbours": {"K1": "6 S (2 at 3.19 and 4 at 3.22 Å) [KS₆ octahedron, angles 81 to 99°]", "K2": "6 S (2 at 3.19 and 4 at 3.21 Å) [KS₆ octahedron, angles 81 to 99°]", "Ce": "6 S (2 at 2.86 and 4 at 2.87 Å) [CeS₆ octahedron, angles 85 to 95°]", "Np": "6 S at 2.83 Å [NpS₆ octahedron, angles 85 to 94°]", "S1": "2 Np at 2.83 Å, 1 Ce at 2.86 Å and 3 K (1 at 3.19 and 2 at 3.21 Å)", "S2": "2 Np at 2.83 Å, 1 Ce at 2.87 Å and 3 K (1 at 3.19, 1 at 3.21 and 1 at 3.22 Å)"}, "lowest_mixture_of_other_formulas": [{"formula": "KNpS2", "space_group": "R-3m", "share_of_atoms": 0.667, "formation_energy_eV_per_atom": -1.941, "structure_is_from": "Alexandria"}, {"formula": "KCeS2", "space_group": "R-3m", "share_of_atoms": 0.333, "formation_energy_eV_per_atom": -2.144, "structure_is_from": "the Materials Project"}], "energy_above_that_mixture_meV_per_atom": -5}, "structure": {"cell": {"a": 7.228, "b": 12.524, "c": 7.636, "beta": 108.4}, "sites": [["K", "2a", 0, 0, 0], ["K", "4g", 0, 0.3343, 0], ["Ce", "2d", 0, 0.5, 0.5], ["Np", "4h", 0, 0.1669, 0.5], ["S", "4i", 0.2324, 0, 0.708], ["S", "8j", 0.2379, 0.3315, 0.7084]], "relaxed_in": "r²SCAN+rVV10", "before_relaxation": {"source": "a calculated one from the Alexandria database", "space_group": "C2/m", "cell": {"a": 7.142, "b": 12.37, "c": 7.749, "beta": 107.9}, "sites": [["K", "2a", 0, 0, 0], ["K", "4g", 0, 0.3341, 0], ["Ce", "2d", 0, 0.5, 0.5], ["Np", "4h", 0, 0.1668, 0.5], ["S", "4i", 0.228, 0, 0.7027], ["S", "8j", 0.2374, 0.3302, 0.7026]]}}, "notes_on_the_results": {"notes": ["Through its 6 S, Ce shares edges with 6 Np. Through its 6 S, Np shares edges with 3 Ce and 3 Np. That count leaves out K.", "The magnetic order is undecided, since an order that lay near or below parallel spins in rougher runs has no final run on this structure.", "The band gap is direct, at the zone-boundary point k = (0, 1, 0). Both edges of the gap belong to the majority spin. The valence bands are as high at Γ, to within 0.01 eV. The conduction bands are as low at the zone-boundary point k = (0.5, 0.5, −0.5), to within 0.01 eV. r²SCAN puts the filled 5f levels of neptunium too high and the empty ones too low, so the real gap may be much wider than r²SCAN's. Here k is in the reciprocal axes of the conventional cell.", "Spin–orbit coupling changes the gap by at most a third, and on average narrows the direct gaps by under a third of the least one, so the bands are taken not to be inverted by it."]}, "run_times": {"relaxation_and_ground_state": ["The learned potential PET-OMat, first guess at the structure, which DFT may not use (12 atoms): 8 s on 4 vCPUs (Intel Xeon).", "r²SCAN+rVV10 single point, 6 runs (12 atoms, spin-polarised): from 91 s (40 k-points, light settings) to 3.9 min (36 k-points, light settings) on 4 vCPUs (AMD EPYC), summing to 14 min.", "r²SCAN+rVV10 single point, 23 runs (spin-polarised): from 58 s (24 atoms, 18 k-points, light settings) to 57 min (24 atoms, 72 k-points) on 16 vCPUs, summing to 3.1 h.", "r²SCAN+rVV10 relaxation, with its SCF unconverged, 3 runs (spin-polarised): from 77 s (12 atoms, 63 k-points) to 8.9 min (24 atoms, 72 k-points) on 16 vCPUs, summing to 16 min.", "r²SCAN+rVV10 relaxation (12 atoms, 63 k-points, spin-polarised, 6 steps): 9.1 min on 16 vCPUs (Intel Xeon).", "r²SCAN+rVV10 relaxation, 2 runs (24 atoms, spin-polarised): 11 min (32 k-points, 4 steps) and 14 min (72 k-points, 2 steps) on 32 vCPUs (Intel Xeon).", "r²SCAN+rVV10 single point with band energies, 3 runs (12 atoms, spin-polarised): from 6.3 min (48 k-points, bands at 14 k-points) to 11 min (5×5×5 k-mesh, bands at 198 k-points) on 16 vCPUs (Intel Xeon), summing to 28 min.", "r²SCAN+rVV10+SOC single point with band energies, 2 runs (12 atoms, 48 k-points): 41 min (bands at 14 k-points) and 58 min (with a search for the band edges over many further k-points) on 16 vCPUs (Intel Xeon).", "Together these used 105 vCPU-hours."]}}